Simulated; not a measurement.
{"formula": "AgCoO2", "space_group": "P6_3/mmc", "property": "band gap's change with temperature", "method": {"name": "the non-adiabatic theory of Allen, Heine and Cardona, with r²SCAN's electrons and harmonic phonons from displaced atoms in a supercell, and a learned potential's thermal expansion", "program": "VASP 6.6.1, with our DFT code for the Born charges, the electronic permittivity and the expansion's effect on the gap; UPET 0.3.1 for the learned potentials; phonopy 4.13.0 to test the phonons; and our own scripts for the force constants, the longest polar waves, Fröhlich's estimate and the expansion", "known_error": "In our tests on tetrahedral group IV, III–V and II–VI semiconductors, 12 slopes near 300 K were typically 12% off measurement, mostly too gentle, and 15 zero-point shifts 40% off (most against the values in Miglio et al., arXiv:2011.12765), mostly too large in size, but other crystals may err far more: in LiH the method missed nearly all of the gap's measured fall from 0 to 300 K."}, "notes": ["The thermal expansion is by the quasi-harmonic approximation to first order, in the learned potential PET-OMAD, on a structure that the potential relaxed and DFT didn't. Its strains are put on the cell that is given, and DFT gives their effect on the gap.", "Such potentials' expansions are typically 10 to 20% off measurement, and sometimes far more, and they often err on which axis expands more.", "The phonons were calculated in one supercell, of 96 atoms and with one wave vector for its electrons, and interpolated to a mesh of 32×32×6, with a correction for longer polar waves.", "Each shift, and each change of the cell, is from the static crystal, whose atoms are at rest. A band edge's shift is positive upward in energy. The edges' wave vectors are the ground state's, and a real or warm crystal may order its valleys otherwise. Excitons, spin–orbit coupling and the phonons' anharmonicity are left out.", "The real gap of some compounds of Ag widens with warming. If this is such a crystal, even the slope's sign may be wrong. After our tests, and with our DFT code, this method gave PbTe +0.03 meV/K in all and −0.08 at a fixed lattice, against a measured +0.3 to +0.5 (quoted in arXiv:1809.02643).", "Fröhlich's binding, αħω, is what the field of the polar phonons alone would give a carrier at its band edge, and is only for comparison. Its mass is the square of the mean of √m over directions and over the edge's bands, a polar phonon's energy from the edge.", "A band edge's k is in the reciprocal vectors of the cell that is given.", "The remaining notes are on the crystal's structure and ground state.", "r²SCAN+U puts Cu's and Ag's filled d levels too high, so such a compound's gap is typically 0.8 to 1.5 eV too narrow, and can close."], "caution": "Some of these results are doubtful; see the notes after them.", "structure": {"cell": {"a": 2.867, "c": 12.254}, "sites": [["Ag", "2c", "1/3", "2/3", 0.25], ["Co", "2a", 0, 0, 0], ["O", "4f", "1/3", "2/3", 0.0784]], "relaxed_in": "r²SCAN+U (U = 2.3 eV on Co)", "starting_structure": "a calculated one from the Materials Project"}, "values": {"slope_at_300_K_meV_per_K": null, "zero_point_shift_meV": null, "shift_at_300_K_meV": null}, "ground_state": {"method": "r²SCAN+U", "program": "our DFT code", "energy_above_hull_meV_per_atom": 0, "band_gap_eV": 1.74, "magnetic_order": "none"}, "notes_on_the_results": {"notes": ["No value is given.", "In r²SCAN a phonon branch is imaginary or nearly so between the wave vectors that were calculated.", "Either the crystal is close to a distortion or the interpolation fails, and harmonic averages can't be trusted.", "The run's numbers follow all the same, and may be far off.", "At a fixed lattice, zero-point motion moves the valence edge (at a point near k = (0.38, 0.19, 0)) by +58 meV and the conduction edge (at a point near k = (0.31, 0, 0)) by −26, and so the gap by −84.", "At 300 K these are +69, −40 and −109 meV.", "For comparison, the long-range field of polar phonons alone would bind a hole by 28 meV (α = 0.57, with ⟨√m⟩² = 3.6 electron masses), and an electron by 12 meV (α = 0.24, with ⟨√m⟩² = 0.65 electron masses).", "That is Fröhlich's αħω, with ε∞ = 10.2, ε₀ = 12.3 and a mean polar phonon of 49 meV.", "The phonons' mean energy is 47 meV.", "The atoms' root mean square displacements along one axis at 0 and 300 K are, in pm: O 4.8 and 7.3; Co 3.3 and 6.2; Ag 3.6 and 8.1.", "The expansion changes the volume by +0.83% at 0 K and +1.22% at 300 K, by which temperature it has changed a by +0.44% and c by +0.33%.", "That would move the gap by 0 meV at 0 K and −1 meV at 300 K, with a slope of −0.005 meV/K.", "A second learned potential, PET-MAD, gives its own expansion, likewise of a structure that it relaxed, which moves the gap by 0 meV at 0 K and −1 meV at 300 K, with a slope of −0.005 meV/K.", "In all, the gap lies −84 meV from the static crystal's at 0 K, and −110 meV at 300 K.", "Near 300 K it changes by −0.162 meV/K: −0.156 by vibrations and −0.005 by expansion.", "With the static gap of 1.74 eV in r²SCAN+U, that leaves 1.63 eV at 300 K.", "None of these shifts is settled.", "Halving that mesh moves the shifts at 0 and 300 K by 2 and 0 meV, and the slope by 0.00 meV/K.", "Some phonons come out imaginary or next to zero from the interpolation, and the imaginary ones are left out.", "In VASP's runs for the vibrations, the gap between the wave vectors of the ground state's edges is 1.10 eV before any shift.", "The vibrations are calculated without Hubbard's correction, in the cell that was relaxed with it.", "The bands that the vibrations shift lack Hubbard's correction too, so the state at an edge may be another than the ground state's, and shift differently."]}, "run_times": {"this_property": ["Our DFT code, r²SCAN single point (8 atoms, 300 k-points): 4 s on 4 vCPUs (Intel Xeon).", "Our DFT code, r²SCAN DFPT permittivity and Born charges with their ground state (8 atoms, 300 k-points, 400-point k-mesh for the field's response in a reduced basis): 69 s on 16 vCPUs (Intel Xeon).", "The learned potential PET-OMAD, relaxation, and quasi-harmonic phonons in supercells (8-atom unit cell): 2.9 min on 4 vCPUs (AMD EPYC).", "Our DFT code, r²SCAN+U single point, 7 runs (8 atoms, 507 k-points): 9 to 11 s each on 4 vCPUs (Intel Xeon), summing to 69 s.", "Our DFT code, r²SCAN+U single point with band energies, 9 runs (8 atoms, 507 k-points): from 8 s to 13 s (both of those: bands at 51 k-points) on 4 vCPUs (Intel Xeon), summing to 92 s.", "The learned potential PET-MAD, relaxation, and quasi-harmonic phonons in supercells (8-atom unit cell): 2.6 min on 4 vCPUs (AMD EPYC)."]}}